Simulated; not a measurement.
{"formula": "EuAl2As2O7", "space_group": "R32", "property": "refractive index and optical absorption", "method": {"name": "r²SCAN by independent particles, moved to HSE06's gap, without excitons, local fields, phonons or spin–orbit coupling", "program": "dft", "known_error": "We have no test on magnets, and in our tests on 54 other crystals with direct gaps over 1.2 eV, it missed the refractive index measured below the gap by 3% on average."}, "notes": ["The onsets share the error of HSE06's gap. In our tests on three rock-salt chalcogenides of divalent europium, HSE06's gap was 1 to 1.5 eV narrower than the measured one, and we have no test on its other compounds.", "Coordinates of k are in the reciprocal axes of the conventional cell.", "The remaining notes are on the crystal's structure and ground state.", "r²SCAN can make the volume of a compound of divalent Eu 5% too small.", "r²SCAN puts europium's filled 4f states too high, so the real gap may be much wider than r²SCAN's.", "r²SCAN can choose the wrong magnetic order, or give one to a crystal that really has none."], "caution": "Some of these results are doubtful; see the notes after them.", "values": {"refractive_index_at_long_wavelengths": 1.73, "electronic_permittivity": 2.99, "refractive_index_at_589_nm": 1.77, "refractive_index_at_589_nm_by_polarisation": {"across c": 1.79, "along c": 1.73}, "birefringence_at_long_wavelengths": 0.058, "birefringence_at_589_nm": 0.055, "abbe_number": 19, "onset_of_direct_absorption_at_1_per_μm_eV": 2.94, "onset_above_band_gap_eV": 0.01, "onset_of_direct_absorption_at_10_per_μm_eV": 5.08, "direct_absorption_at_589_nm_per_μm": 0, "efficiency_of_an_ideal_solar_cell_0.5_μm_thick_by_direct_absorption_percent": 5.1}, "structure": {"cell": {"a": 5.196, "c": 23.513}, "sites": [["Eu", "3a", 0, 0, 0], ["Al", "6c", 0, 0, 0.428], ["As", "6c", 0, 0, 0.2285], ["O", "3b", 0, 0, 0.5], ["O", "18f", 0.0124, 0.4038, 0.9337]], "relaxed_in": "r²SCAN", "starting_structure": "a calculated one from the Open Quantum Materials Database"}, "ground_state": {"method": "r²SCAN", "program": "dft", "energy_above_hull_meV_per_atom": 40, "magnetic_order": "ferromagnetic", "kind_of_order_is_decided_in_this_method": false}, "notes_on_the_results": {"notes": ["Every transition is moved up by 2.08 eV, which makes the least direct gap 2.94 eV, as in HSE06. That is also its band gap, to within 0.02 eV.", "The transition across r²SCAN's least direct gap, at a point near k = (0.31, 0.35, 1), is weak: its Kane energy 2|p|²/m is 0.03 eV, as a mean over polarisations (0.02 across c and 0.06 along c). That is summed over the 6 transitions within about 0.03 eV of the lowest. No transition at that point up to 3.0 eV higher has a mean Kane energy of 1 eV.", "The polarisations' onsets lie close together: their spread, from where one reaches 1 per μm to where all do, is 0.02 eV.", "Up to 10 eV, the mean ε₂, smoothed by 0.1 eV, has 5 peaks, of which the lowest in energy and the most prominent are 0.49 at 3.3 eV, 0.59 at 5.1 eV, 3.0 at 7.9 eV and 2.6 at 9.8 eV.", "Sunlight (AM1.5G) offers 2.3 mA/cm² above the band gap of 2.93 eV, of which a film 500 nm thick on a mirror, with no reflection at its front, absorbs 2.1. With only the radiative loss of a perfect absorber with that gap, a film's efficiency would be 5.1%. That is as uncertain as the absorption near the edge.", "The shift exceeds the gap that it corrects, so the strength of the absorption near the edge is uncertain. Where that absorption is strong, the index is uncertain too, even at long wavelengths. In a magnet one shift for all transitions is crude, and those within an ion's own shell, which colour many such crystals, are missing. r²SCAN misplaces the f levels of Eu, so the transitions from or to them are unreliable.", "The remaining notes are on the crystal's structure and ground state.", "The magnetic order is undecided, since the lowest states are too close to rank with confidence."]}, "run_times": {"this_property": ["HSE06 single point with band energies (12 atoms, 49 k-points, bands at 4 k-points, spin-polarised): 74 s on 16 vCPUs (Intel Xeon).", "r²SCAN single point with independent-particle optics (12 atoms, 196 k-points, 102 bands, k·p interpolation between the k-points, spin-polarised): 57 s on 4 vCPUs (AMD EPYC).", "r²SCAN single point with independent-particle optics (12 atoms, 196 k-points, 1 k-point for the optics, 29 empty bands, spin-polarised): 46 s on 4 vCPUs (AMD EPYC).", "Together these used 27 vCPU-minutes."]}}